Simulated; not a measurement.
{"material": "amorphous Si₀.₈Ga₀.₂O₁.₃₈N₀.₃₅ on 4H-SiC", "family": "amorphous insulators on GaN and silicon carbide", "design": {"channel": "4H-SiC", "host": "Si", "guest": "Ga", "share": 0.2, "nitrogen": 0.2}, "what": "one cell of amorphous Si₀.₈Ga₀.₂O₁.₃₈N₀.₃₅", "formula": "Ga9N15O61Si35", "method": "Quenched from the melt with the learned potential PET-MAD, which also gave the vibrations, and relaxed with its cell in r²SCAN (our DFT code). The gap with vibrations is from one snapshot, so its difference from the gap at rest is noisy. A gap is at Γ. It passes over one filled level for every 20 anions, and up to as many empty ones that are spread over fewer than ten atoms. The optical permittivity is from r²SCAN in VASP.", "check_against_measurements": {"summary": "Barriers for holes were compared with 18 photoemission values from three groups, mostly of simple oxides on GaN. A change of insulator within one group's values was 0.63 eV off, against 1.03 eV for predicting no change, but among the metal oxides alone it was hardly better than predicting no change. Barriers for electrons failed the same check (1.6 eV off, no better than no change), and oxynitrides, the interface's own dipole and the other properties are unchecked.", "properties": {"barrier for holes": {"bar": "missed, with an error in a change of 0.63 eV, where 0.5 was allowed and predicting no change gives 1.03", "least_change_taken_as_resolved": "0.65 eV"}}, "failed": {"barrier for electrons": "an error in a change of 1.63 eV, against a bar of 0.50 and 1.60 for predicting no change"}}, "known_limit": "Against 12 measured cases on GaN and SiC, ten of this method's conduction edges were within about 0.8 eV, as often high as low. MgO's was about 3 eV too low, and that of an oxide of Al and Ti 1.5 eV too high. So a change in the barrier for electrons between insulators was no better than predicting none.", "caveats": ["By our own rule, a cell is partly crystallised if its cations' strongest Bragg peak is over half a perfect crystal's. Glassy ones have 0.15 to 0.4 of it, and some lie between.", "The hybrid's gaps of these glasses can miss those of real films by about 2 eV either way. Silica's is 9.9 eV against a measured 8.9 (Afanas'ev and Stesmans, 2000), and MgO's barriers on GaN are 2.3 eV for holes and 0.1 for electrons, against a measured 1.2 and 2.8 (Supardan and colleagues, 2019)."], "quench_ps": 13.8, "partly_crystallised": false, "density_g_cm3": 2.567, "optical_permittivity_zz": 2.502, "gap_ev": {"r2scan": 3.606, "hse06": 4.581, "dielectric_dependent_pbe0": 6.698, "dielectric_dependent_pbe0_with_vibrations": 6.635}, "cations": {"Ga": {"anions_around": 3.667, "median_bond_angstrom": 1.859}, "Si": {"anions_around": 3.971, "median_bond_angstrom": 1.632}}, "largest_force_left_ev_angstrom": 0.028, "structure_from_learned_potential": {"lattice_angstrom": [[12.253, 0.0, 0.0], [0.0, 12.253, 0.0], [0.0, 0.0, 12.253]], "sites_fractional": [["O", 0.3673, 0.1628, 0.9447], ["Ga", 0.4394, 0.577, 0.1354], ["O", 0.5025, 0.2667, 0.3201], ["O", 0.4958, 0.6955, 0.8063], ["Si", 0.7931, 0.4743, 0.9905], ["O", 0.1808, 0.7235, 0.3356], ["Si", 0.6073, 0.3689, 0.8893], ["O", 0.8787, 0.794, 0.8571], ["O", 0.5915, 0.9488, 0.0432], ["Ga", 0.4432, 0.8892, 0.3938], ["O", 0.1122, 0.5069, 0.6997], ["O", 0.3121, 0.1443, 0.584], ["N", 0.7724, 0.7452, 0.4573], ["O", 0.9756, 0.2177, 0.4188], ["O", 0.6917, 0.6961, 0.2435], ["N", 0.0413, 0.5511, 0.9094], ["O", 0.976, 0.1137, 0.1208], ["O", 0.6906, 0.3924, 0.9944], ["Si", 0.5488, 0.1442, 0.3432], ["Si", 0.9095, 0.2956, 0.5069], ["O", 0.1668, 0.1235, 0.0258], ["O", 0.8722, 0.1748, 0.5702], ["O", 0.7955, 0.5488, 0.881], ["O", 0.296, 0.8538, 0.7232], ["O", 0.1785, 0.3076, 0.6492], ["Si", 0.7126, 0.5427, 0.7765], ["Si", 0.4249, 0.333, 0.2335], ["O", 0.0497, 0.7042, 0.742], ["Si", 0.8662, 0.0626, 0.0593], ["Ga", 0.0446, 0.5329, 0.3465], ["O", 0.8898, 0.5904, 0.5599], ["Si", 0.4082, 0.0567, 0.5526], ["O", 0.1242, 0.5704, 0.4654], ["Ga", 0.5184, 0.593, 0.9137], ["Si", 0.8978, 0.683, 0.4621], ["O", 0.6273, 0.0201, 0.8306], ["N", 0.3425, 0.8777, 0.284], ["Si", 0.2786, 0.66, 0.9441], ["N", 0.7558, 0.0723, 0.14], ["Si", 0.8579, 0.4673, 0.586], ["O", 0.0246, 0.552, 0.1374], ["N", 0.5685, 0.6252, 0.0626], ["O", 0.0932, 0.1326, 0.5778], ["Si", 0.6072, 0.7563, 0.7736], ["O", 0.7705, 0.4674, 0.6836], ["Si", 0.266, 0.9387, 0.1825], ["O", 0.4665, 0.0895, 0.4363], ["Si", 0.9852, 0.1154, 0.5078], ["N", 0.0845, 0.4003, 0.2942], ["Si", 0.4636, 0.2289, 0.0079], ["Si", 0.6802, 0.6291, 0.1339], ["O", 0.0321, 0.3481, 0.8122], ["O", 0.2411, 0.7392, 0.5431], ["O", 0.147, 0.919, 0.5767], ["N", 0.6049, 0.8536, 0.6736], ["Si", 0.0216, 0.8851, 0.5527], ["Si", 0.2009, 0.2111, 0.5613], ["O", 0.9034, 0.4021, 0.9918], ["O", 0.3796, 0.5811, 0.9834], ["O", 0.9565, 0.8821, 0.6688], ["O", 0.9223, 0.6139, 0.3509], ["O", 0.8124, 0.3833, 0.4846], ["Si", 0.0563, 0.6244, 0.0318], ["Si", 0.1826, 0.3025, 0.3147], ["O", 0.0522, 0.8745, 0.878], ["N", 0.6836, 0.1399, 0.3938], ["O", 0.8321, 0.1193, 0.9433], ["Si", 0.1079, 0.5974, 0.7942], ["O", 0.2593, 0.991, 0.8823], ["O", 0.9864, 0.7363, 0.0377], ["Si", 0.2762, 0.7567, 0.2485], ["Si", 0.5759, 0.9245, 0.9172], ["Si", 0.9516, 0.8396, 0.9631], ["N", 0.9698, 0.3783, 0.5998], ["O", 0.7152, 0.0403, 0.6431], ["O", 0.1409, 0.2176, 0.2212], ["O", 0.6956, 0.6658, 0.7288], ["O", 0.4123, 0.2576, 0.1258], ["O", 0.7663, 0.893, 0.2928], ["O", 0.3318, 0.003, 0.0869], ["Ga", 0.0708, 0.4107, 0.1473], ["Si", 0.7014, 0.7915, 0.3419], ["O", 0.4731, 0.4505, 0.2031], ["Si", 0.1066, 0.1158, 0.1436], ["Si", 0.0211, 0.4129, 0.9273], ["O", 0.187, 0.6437, 0.0366], ["N", 0.3672, 0.9276, 0.5272], ["O", 0.645, 0.816, 0.8873], ["Si", 0.985, 0.8136, 0.7777], ["O", 0.9011, 0.9347, 0.0344], ["N", 0.5833, 0.1609, 0.0172], ["N", 0.0156, 0.7637, 0.4867], ["O", 0.3027, 0.3461, 0.2835], ["N", 0.5628, 0.0585, 0.2372], ["O", 0.311, 0.7859, 0.9322], ["O", 0.1045, 0.3605, 0.0164], ["O", 0.501, 0.0589, 0.6497], ["Si", 0.1436, 0.6998, 0.4614], ["Ga", 0.6941, 0.1578, 0.9087], ["Ga", 0.7228, 0.0334, 0.2831], ["Si", 0.0762, 0.3814, 0.6903], ["N", 0.5804, 0.8254, 0.4088], ["O", 0.6627, 0.2715, 0.819], ["O", 0.3522, 0.6547, 0.2228], ["O", 0.4558, 0.9189, 0.8642], ["N", 0.5936, 0.4899, 0.8239], ["O", 0.2165, 0.8194, 0.1458], ["O", 0.4877, 0.3402, 0.9389], ["Si", 0.281, 0.0721, 0.984], ["Ga", 0.6539, 0.7998, 0.5411], ["O", 0.2336, 0.6214, 0.8264], ["O", 0.7839, 0.559, 0.0963], ["Ga", 0.7304, 0.1218, 0.5286], ["Si", 0.3285, 0.8846, 0.8473], ["Si", 0.6174, 0.0652, 0.1107], ["Si", 0.6057, 0.9923, 0.6972], ["O", 0.9635, 0.9892, 0.4853], ["Si", 0.2668, 0.8601, 0.5937], ["O", 0.1577, 0.0125, 0.2106], ["O", 0.1959, 0.2548, 0.4375]]}, "structure_after_r2scan": {"lattice_angstrom": [[12.009, 0.37, -0.161], [0.37, 12.58, -0.116], [-0.161, -0.116, 11.989]], "sites_fractional": [["O", 0.3603, 0.1676, 0.9377], ["Ga", 0.4316, 0.5747, 0.1307], ["O", 0.4998, 0.2704, 0.3231], ["O", 0.4971, 0.6944, 0.8045], ["Si", 0.7971, 0.4627, 0.996], ["O", 0.1725, 0.7553, 0.3206], ["Si", 0.6076, 0.363, 0.8886], ["O", 0.8674, 0.818, 0.8679], ["O", 0.5987, 0.9507, 0.053], ["Ga", 0.4438, 0.8926, 0.3884], ["O", 0.1007, 0.5007, 0.7012], ["O", 0.314, 0.1424, 0.5969], ["N", 0.7776, 0.7464, 0.4596], ["O", 0.9669, 0.2038, 0.4123], ["O", 0.6939, 0.7034, 0.2385], ["N", 0.0414, 0.5471, 0.9174], ["O", 0.9745, 0.1254, 0.1273], ["O", 0.6974, 0.3833, 0.9963], ["Si", 0.5465, 0.1491, 0.3512], ["Si", 0.903, 0.2904, 0.4977], ["O", 0.1604, 0.1275, 0.0192], ["O", 0.8706, 0.1787, 0.5742], ["O", 0.8049, 0.5187, 0.8764], ["O", 0.3073, 0.8528, 0.717], ["O", 0.1774, 0.3025, 0.6571], ["Si", 0.713, 0.5299, 0.7729], ["Si", 0.417, 0.3378, 0.2354], ["O", 0.0107, 0.6905, 0.744], ["Si", 0.87, 0.0635, 0.069], ["Ga", 0.0525, 0.5443, 0.3205], ["O", 0.8974, 0.5812, 0.5465], ["Si", 0.4111, 0.0565, 0.5557], ["O", 0.1489, 0.5842, 0.4311], ["Ga", 0.5147, 0.589, 0.9079], ["Si", 0.9058, 0.6818, 0.4597], ["O", 0.6339, 0.0078, 0.8395], ["N", 0.3487, 0.8798, 0.2707], ["Si", 0.2708, 0.6693, 0.9354], ["N", 0.7581, 0.0739, 0.1499], ["Si", 0.8571, 0.4657, 0.5693], ["O", 0.0482, 0.5518, 0.1494], ["N", 0.5632, 0.6165, 0.0627], ["O", 0.0953, 0.1303, 0.5771], ["Si", 0.611, 0.7498, 0.7815], ["O", 0.7655, 0.4683, 0.665], ["Si", 0.2711, 0.9478, 0.1724], ["O", 0.4636, 0.0993, 0.4424], ["Si", 0.9824, 0.1112, 0.5098], ["N", 0.0663, 0.3977, 0.3014], ["Si", 0.4568, 0.2321, 0.0049], ["Si", 0.6789, 0.6294, 0.1327], ["O", 0.0254, 0.3498, 0.8143], ["O", 0.2556, 0.7476, 0.526], ["O", 0.1453, 0.9178, 0.5782], ["N", 0.6135, 0.8459, 0.6824], ["Si", 0.0194, 0.8829, 0.5566], ["Si", 0.1993, 0.2079, 0.5659], ["O", 0.9199, 0.4006, 0.0154], ["O", 0.3725, 0.5819, 0.9716], ["O", 0.9558, 0.8826, 0.675], ["O", 0.9262, 0.6266, 0.339], ["O", 0.8092, 0.3841, 0.4659], ["Si", 0.0576, 0.6243, 0.0394], ["Si", 0.1768, 0.3073, 0.32], ["O", 0.0585, 0.8479, 0.8869], ["N", 0.6835, 0.14, 0.4065], ["O", 0.8317, 0.1092, 0.9469], ["Si", 0.0909, 0.594, 0.7944], ["O", 0.2559, 0.9938, 0.874], ["O", 0.9732, 0.7298, 0.0467], ["Si", 0.2722, 0.7708, 0.2342], ["Si", 0.5804, 0.9195, 0.9262], ["Si", 0.9546, 0.8389, 0.9762], ["N", 0.9672, 0.371, 0.5915], ["O", 0.7267, 0.0235, 0.6499], ["O", 0.1438, 0.2274, 0.2159], ["O", 0.701, 0.6553, 0.7415], ["O", 0.4029, 0.2643, 0.1237], ["O", 0.7698, 0.8924, 0.2951], ["O", 0.3368, 0.01, 0.0791], ["Ga", 0.061, 0.3971, 0.1487], ["Si", 0.7061, 0.7955, 0.3413], ["O", 0.46, 0.451, 0.203], ["Si", 0.1081, 0.1251, 0.1425], ["Si", 0.0307, 0.4126, 0.9325], ["O", 0.1837, 0.6595, 0.0335], ["N", 0.3673, 0.9347, 0.5219], ["O", 0.6453, 0.8058, 0.9012], ["Si", 0.9734, 0.8104, 0.784], ["O", 0.9231, 0.9396, 0.0527], ["N", 0.5787, 0.1587, 0.0188], ["N", 0.0199, 0.762, 0.4905], ["O", 0.295, 0.3535, 0.2912], ["N", 0.5613, 0.0628, 0.2436], ["O", 0.3119, 0.7872, 0.9258], ["O", 0.1241, 0.3624, 0.0188], ["O", 0.5091, 0.0511, 0.6538], ["Si", 0.1524, 0.7107, 0.4444], ["Ga", 0.6895, 0.1488, 0.9104], ["Ga", 0.725, 0.0319, 0.2936], ["Si", 0.0699, 0.3781, 0.6909], ["N", 0.5839, 0.8311, 0.409], ["O", 0.6614, 0.2616, 0.8186], ["O", 0.3437, 0.6617, 0.2141], ["O", 0.457, 0.9184, 0.8718], ["N", 0.5943, 0.4815, 0.8214], ["O", 0.2143, 0.8384, 0.1284], ["O", 0.4863, 0.3386, 0.9372], ["Si", 0.279, 0.0779, 0.9751], ["Ga", 0.6582, 0.7986, 0.544], ["O", 0.2147, 0.6347, 0.8174], ["O", 0.7852, 0.555, 0.0959], ["Ga", 0.7304, 0.1171, 0.545], ["Si", 0.3303, 0.8853, 0.8454], ["Si", 0.6173, 0.0677, 0.1167], ["Si", 0.616, 0.9806, 0.7034], ["O", 0.9567, 0.989, 0.491], ["Si", 0.2728, 0.8636, 0.586], ["O", 0.1664, 0.0269, 0.2123], ["O", 0.1945, 0.2513, 0.4403]]}, "run_times": ["r²SCAN and HSE06 on the channel's crystal in our DFT code (8 atoms): 8 s on 16 vCPUs (Intel Xeon).", "melt, quench and vibrations of the glass with PET-MAD, 6 runs (120 atoms): 1,147 to 1,505 s each on 4 vCPUs (Intel Xeon).", "r²SCAN relaxation of the glass in our DFT code, 6 runs (120 atoms): 167 to 395 s each on 16 vCPUs (AMD EPYC).", "levels of the glass in our DFT code, once with HSE06 and twice with dielectric-dependent PBE0, 6 runs (120 atoms): 233 to 493 s each on 16 vCPUs (AMD EPYC, Intel Xeon).", "melt and quench of the insulator on the channel with PET-MAD, 10 runs (288 atoms): 742 to 2,166 s each on 16 vCPUs (AMD EPYC, Intel Xeon).", "r²SCAN relaxation of the stack in our DFT code, 10 runs (384 atoms): 125 to 421 s each on 16 vCPUs (AMD EPYC, Intel Xeon)."]}